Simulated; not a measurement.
{"formula": "AgScP2Se6", "space_group": "P-31c", "property": "point defect", "of": {"defect": "Sb on Se's site"}, "method": {"name": "r²SCAN+rVV10 supercell at one k-point, searched from several starting structures in PBEsol, corrected for its size, and set against HSE06's band edges", "program": "VASP 6.6.1, with our DFT code for the band edges and the permittivity, and pydefect 0.10.1 for the correction", "known_error": "Twenty-four acceptors' levels were 0.26 eV from measured ones on average, and mostly too deep; formation energies were 0.5 eV off for Schottky and Frenkel pairs, nearly all in halides, and a like calculation of neutral oxygen vacancies was 0.8 eV off."}, "notes": ["Charges from +3 to −1 were calculated, in a supercell of 60 atoms whose images lie 11.2 Å apart. There, at one mean-value k-point, away from Γ, VASP relaxed 17 defect structures with PBEsol, and then, with r²SCAN+rVV10, the best at each charge that the defect held. A relaxation stops, often at its first step in the second functional, once it is predicted to gain under 4 meV more in the first or 8 meV in the second, and that gain is counted. One that runs out of steps may have up to 50 meV left. The size correction (after Kumagai and Oba) uses a static permittivity of 6.2 to 14.7 by axis.", "The remaining notes are on the crystal's structure and ground state.", "r²SCAN+rVV10 puts Cu's and Ag's filled d levels too high, so such a compound's gap is typically 0.6 to 1.1 eV too narrow, and can close."], "caution": "Some of these results are doubtful; see the notes after them.", "values": {"host_band_gap_eV": 2.39, "stable_charges": [3, 1, 0, -1], "further_charges_may_be_stable": true, "transition_levels": [{"charges": "+3/+1", "above_valence_band_eV": 0.28, "below_conduction_band_eV": 2.11}, {"charges": "+1/0", "above_valence_band_eV": 0.57, "below_conduction_band_eV": 1.81}, {"charges": "0/-1", "above_valence_band_eV": 1.07, "below_conduction_band_eV": 1.31}], "formation_energy_with_fermi_level_at_valence_band_top_eV": {"+3": 0.74, "+2": 1.03, "+1": 1.29, "0": 1.86, "-1": 2.94}, "formation_energy_with_fermi_level_in_mid_gap_eV": 1.75, "growth_for_these_energies": {"favours_the_defect": "most", "chemical_potentials_from_elements_at_0_K_eV": {"Sb": -0.32, "Se": -0.27}, "in_equilibrium_with": ["solid Ag₃P₁₁ from the Materials Project", "solid Sb₂Se₃ from the Materials Project", "solid Sc₂Se₃ from the Materials Project", "solid AgScSe₂ from the Materials Project"]}, "unpaired_electrons": {"+3": 0, "+1": 0, "0": 1, "-1": 0}, "capture_of_a_carrier": {"charge_before": 0, "captures": "electron", "zero_phonon_line_eV": 1.31, "relaxation_energy_eV": 0.31, "mean_phonon_energy_meV": 23, "huang_rhys_factor": null, "classical_barrier_to_nonradiative_capture_eV": 0.82, "emission_peak_if_radiative_eV": 1.0, "emission_width_at_300_K_eV": 0.31}}, "structure": {"cell": {"a": 6.465, "c": 13.42}, "sites": [["Ag", "2c", "1/3", "2/3", 0.25], ["Sc", "2a", 0, 0, 0.25], ["P", "4f", "1/3", "2/3", 0.6668], ["Se", "12i", 0.0212, 0.3308, 0.6194]], "relaxed_in": "r²SCAN+rVV10", "starting_structure": "a calculated one from the Materials Project"}, "ground_state": {"method": "r²SCAN+rVV10", "program": "our DFT code", "energy_above_hull_meV_per_atom": 0, "magnetic_order": "none"}, "notes_on_the_results": {"notes": ["Aligned by the mean electrostatic potential, HSE06's valence-band top lies 0.34 eV below r²SCAN+rVV10's, and its conduction-band bottom 0.32 eV above r²SCAN+rVV10's, whose gap is 1.73 eV with the supercell's settings. Unless it is said below, a deep level stays put while those edges move, so its depth changes by that edge's shift.", "The level (+3/+1) takes more than one electron at once, but there the charge +2 lies 0.01 eV higher, so near that a negative U isn't shown.", "At a charge of −1, it has 1 P at 2.50 Å, 1 Ag at 2.77 Å, 1 Sc at 2.91 Å and 1 Se at 2.99 Å, where Se had 1 P at 2.19 Å, 1 Sc at 2.72 Å and 1 Ag at 2.89 Å, and lies 0.3 Å off the site. At a charge of 0, with one unpaired electron and 55% of the atoms' spin on one Sb and one Ag, it has 1 P at 2.49 Å, 1 Ag at 2.87 Å and 1 Sc at 2.94 Å, where Se had 1 P at 2.19 Å, 1 Sc at 2.72 Å and 1 Ag at 2.89 Å, and lies 0.3 Å off the site. At a charge of +1, it has 1 P at 2.54 Å, 1 Ag at 2.81 Å and 1 Sc at 3.01 Å, where Se had 1 P at 2.19 Å, 1 Sc at 2.72 Å and 1 Ag at 2.89 Å, and lies 0.4 Å off the site. At a charge of +3, it has 3 Se at 2.69 to 2.74 Å, where Se had 1 P at 2.19 Å (of which 1 P is now 3.56 Å away), and lies 1.6 Å off the site.", "At a charge of 0 the defect can capture an electron from the conduction-band bottom, which frees 1.31 eV. The atoms then move, by 8.2 amu^½ Å in mass-weighted distance, and give 0.31 eV to phonons, so the emission peaks at 1.00 eV. Of that relaxation, 0.09 eV is the correction for the cell's size, mostly for the ions' polarisation beyond it. The motion and its forces are only those within the cell. By the forces that set off that motion, the phonons' mean energy is 23 meV, and so the Huang–Rhys factor is 13. That makes the band 0.20 eV wide at half its height in the cold, and 0.31 eV at 300 K. The two states' parabolas cross 0.82 eV up, which is the classical barrier to capture without light. Any error in HSE06's gap passes into these energies. Stiff modes rule the phonons' mean energy, and far softer ones the atoms' motion, so that Huang–Rhys factor can't be trusted. The electron is taken from its band's edge, though by this method it first traps itself in this crystal, by perhaps 0.15 eV, which would lower the zero-phonon line by as much. In our tests in GaN, this method's emission peaks were 0.15 to 0.9 eV too low.", "That near the valence-band top, and at so high a charge, (+3/+1) may not lie in the gap at all, given the error of the correction for the cell's size.", "The level (+3/+1) lies inside r²SCAN's own valence band, and would leave the gap if it moved with that edge to HSE06's. Only the nearest neighbours are listed, so longer bonds may be left out."]}, "run_times": {"this_property": ["Our DFT code, r²SCAN single point, 2 runs (20 atoms): 22 s (32 k-points) and 36 s (108 k-points) on 4 vCPUs (AMD EPYC).", "Our DFT code, r²SCAN single point with band energies, 3 runs (20 atoms, 32 k-points): from 12 s (bands at 40 k-points) to 18 s (bands at 45 k-points) on 16 vCPUs (AMD EPYC), summing to 43 s.", "Our DFT code, r²SCAN single point with band energies (20 atoms, 48 k-points, bands at 4 k-points): 37 s on 4 vCPUs (AMD EPYC).", "Our DFT code, HSE06 single point with band energies (20 atoms, 32 k-points, bands at 3 k-points): 3.2 min on 16 vCPUs (AMD EPYC).", "Our DFT code, r²SCAN DFPT Γ-point phonons, permittivity and Born charges with their ground state (20 atoms, 48 k-points, further k-points of its own for the field's response): 2.1 min on 16 vCPUs (AMD EPYC).", "pydefect, finite-size charge corrections, 21 runs: 2 to 3 s each on 4 vCPUs, summing to 47 s.", "Its runs, timed or not, include those on the perfect crystal, and any on an element, but not those behind its hull of competing phases."]}}